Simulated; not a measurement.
{"formula": "ZnCoCr4O8", "space_group": "F-43m", "property": "a calculation that gave no result", "of": {"calculation": "a slab", "settings": {"faces": 3, "most_electrons": 3000, "hybrid_electrons": 1650, "states": true, "thickness": 12, "hybrid": true}, "face": "(2 1 0)", "cut": "2 of 2"}, "method": {"name": "a slab, for the crystal as relaxed in r²SCAN+U (U = 2.3 eV on Co and 1 eV on Cr)", "program": "dft"}, "notes": ["The remaining notes are on the crystal's structure and ground state.", "In our tests on oxides, the gap in r²SCAN with a U missed measured ones by 0.5 eV on average, and was about as often too wide as too narrow.", "r²SCAN+U can choose the wrong magnetic order, or give one to a crystal that really has none."], "caution": "Some of these results are doubtful; see the notes after them.", "structure": {"cell": {"a": 8.339}, "sites": [["Zn", "4a", 0, 0, 0], ["Co", "4c", 0.25, 0.25, 0.25], ["Cr", "16e", 0.625, 0.625, 0.625], ["O", "16e", 0.3867, 0.3867, 0.3867], ["O", "16e", 0.8639, 0.8639, 0.8639]], "relaxed_in": "r²SCAN+U (U = 2.3 eV on Co and 1 eV on Cr)", "starting_structure": "a calculated one from the Materials Project"}, "ground_state": {"method": "r²SCAN+U", "program": "dft", "energy_above_hull_meV_per_atom": 1, "magnetic_order": "antiferromagnetic", "kind_of_order_is_decided_in_this_method": false}, "notes_on_the_results": {"notes": ["Those differ slightly, which adds to the error of any difference between the runs, and can by itself fail a check.", "The slab of (2 1 0) gave no values. A run needed more time or memory than it was given.", "The remaining notes are on the crystal's structure and ground state.", "The magnetic order is undecided, since the lowest states are too close to rank with confidence.", "The gap depends on the order: in r²SCAN+U and on the same k-points, another state, with a net moment of 3.0 μB per formula unit, has a gap that is 0.35 eV narrower.", "In its magnetic order, a distortion strains the crystal by up to 0.5% and shifts atoms by up to 0.02 Å, which is averaged out in the structure that is given."]}, "run_times": {"this_calculation": ["The learned potential PET-OMat, first guess at the structure, which DFT may not use (28 atoms): 9 s on 4 vCPUs (AMD EPYC).", "The learned potential PET-OMat, screening and relaxations of candidate slabs, 8 runs: from 11 s (at most 96 atoms) to 3.6 min (at most 200 atoms, 3 faces) on 16 vCPUs, summing to 13 min.", "r²SCAN+U single point, 31 runs (spin-polarised): from 12 s (28 atoms, 48 k-points) to 13 min (168 atoms, 9 k-points, cell with vacuum) on 16 vCPUs, summing to 2.0 h.", "r²SCAN+U single point, 10 runs (spin-polarised, cell with vacuum): from 22 min (112 atoms, 60 k-points) to 3.2 h (252 atoms, 24 k-points) on 32 vCPUs, summing to 9.1 h.", "r²SCAN+U relaxation in a fixed cell, 9 runs (spin-polarised): from 49 s (28 atoms, 48 k-points, 5 steps) to 25 min (84 atoms, 6 k-points, cell with vacuum, 22 steps) on 16 vCPUs, summing to 88 min.", "r²SCAN+U relaxation in a fixed cell, 2 runs (168 atoms, 9 k-points, spin-polarised, cell with vacuum, 7 steps): 13 to 22 min each on 32 vCPUs.", "r²SCAN+U single point with band energies, 4 runs (spin-polarised, cell with vacuum): from 8.1 min (140 atoms, 8 k-points, bands at 22 k-points) to 25 min (168 atoms, 9 k-points, bands at 14 k-points) on 16 vCPUs, summing to 63 min.", "r²SCAN+U single point with band energies (28 atoms, 24 k-points, bands at 1 k-point, spin-polarised): 54 s on 4 vCPUs (Intel Xeon).", "HSE06 single point with band energies (28 atoms, 24 k-points, bands at 2 k-points, spin-polarised): 60 s on 16 vCPUs (AMD EPYC).", "HSE06 single point, 4 runs (spin-polarised, cell with vacuum): from 2.6 h (84 atoms, 6 k-points) to 14 h (112 atoms, 4 k-points) on 32 vCPUs, summing to 29 h.", "HSE06 single point, with its SCF unconverged, 3 runs (spin-polarised, cell with vacuum): from 14 min (84 atoms, 6 k-points) to 48 min (112 atoms, 4 k-points) on 32 vCPUs, summing to 1.7 h.", "r²SCAN+U single point, with its SCF unconverged (84 atoms, 16 k-points, spin-polarised, cell with vacuum): 2.5 h on 16 vCPUs (AMD EPYC).", "r²SCAN+U single point, with its SCF unconverged (84 atoms, 100 k-points, spin-polarised, cell with vacuum): 15 h on 32 vCPUs (Intel Xeon).", "r²SCAN+U single point, out of memory (84 atoms, 16 k-points, spin-polarised, cell with vacuum): 10 s on 16 vCPUs (Intel Xeon).", "r²SCAN+U single point, out of memory (84 atoms, 100 k-points, spin-polarised, cell with vacuum): 19 s on 32 vCPUs (Intel Xeon).", "r²SCAN+U single point (84 atoms, 16 k-points, spin-polarised, cell with vacuum): 87 min on 16 vCPUs (Intel Xeon).", "r²SCAN+U single point (84 atoms, 100 k-points, spin-polarised, cell with vacuum): 3.6 h on 32 vCPUs (Intel Xeon).", "r²SCAN+U single point, unfinished (252 atoms, 24 k-points, spin-polarised, cell with vacuum): 2.6 h on 32 vCPUs (AMD EPYC).", "Together these used 2116 vCPU-hours."]}}